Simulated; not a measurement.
{"formula": "CsZn4P3", "space_group": "P4/mmm", "property": "band gap", "method": {"name": "HSE06, without phonons or spin–orbit coupling, but for the values that name the coupling", "program": "dft"}, "caution": "The crystal's structure or ground state is in some doubt; see the notes after the results.", "values": {"band_gap_eV": 0.89, "gap_type": "direct", "valence_top_at": "Γ", "conduction_bottom_at": "Γ", "least_direct_gap_eV": 0.89, "band_gap_with_spin_orbit_eV": 0.87}, "structure": {"cell": {"a": 4.056, "c": 10.421}, "sites": [["Cs", "1a", 0, 0, 0], ["Zn", "4i", 0, 0.5, 0.3491], ["P", "1b", 0, 0, 0.5], ["P", "2h", 0.5, 0.5, 0.227]], "relaxed_in": "r²SCAN", "starting_structure": "a measured one from the Crystallography Open Database"}, "ground_state": {"method": "r²SCAN", "program": "dft", "energy_above_hull_meV_per_atom": 0, "band_gap_eV": 0.39, "magnetic_order": "none"}, "notes_on_the_results": {"notes": ["The gap with spin–orbit coupling is HSE06's, less the 0.02 eV that the coupling takes from the gap in r²SCAN on this structure.", "The remaining notes are on the crystal's structure and ground state.", "Learned potentials relaxed some other structures of this formula and put them higher, and DFT didn't calculate them, so one may still be lower."], "on_the_method": {"known_error": "In our tests on 27 semiconductors to which it gave under 1 eV, HSE06 missed the measured gap by 0.2 eV on average."}}, "run_times": {"this_property": ["HSE06 single point with band energies (8 atoms, 147 k-points, bands at 1 k-point): 25 s on 16 vCPUs (AMD EPYC).", "r²SCAN+SOC single point with band energies (8 atoms, 100 k-points, with a search for the band edges over many further k-points): 8 s on 16 vCPUs (AMD EPYC).", "Together these used 8.8 vCPU-minutes.", "Of these, the runs added for a study of the band edges with spin–orbit coupling (methods run: r²SCAN+SOC) used 2.1 vCPU-minutes.", "A calculation may also rest on runs that weren't added for it."]}}